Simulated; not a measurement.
{"formula": "AuScSnSeS2", "space_group": "Cmcm", "property": "effective masses", "method": {"name": "r²SCAN without spin–orbit coupling or phonons, as the bare bands' conductivity masses, averaged over each edge's carriers at 300 K", "program": "The DFT code and BoltzTraP2 26.3.1", "known_error": "In our tests against HSE06 with spin–orbit coupling, r²SCAN's mean masses were 8% off for the electrons of 12 semiconductors and 13% off for the holes of nine, which were mostly too light."}, "notes": ["A carrier's mass is the harmonic mean over directions.", "The distance to the next band is the least at one k-point, among the states within 0.1 eV of the edge.", "Spin–orbit coupling on its heavy atoms can change the masses markedly.", "Coordinates of k are in the reciprocal axes of the conventional cell."], "caution": "The crystal's structure or ground state is in some doubt; see the notes after the results.", "values": {"electron_mass_mₑ": 0.37, "electron_masses_by_direction_mₑ": {"along b": 0.25, "along a": 0.38, "along c": 0.67}, "electron_density_of_states_mass_mₑ": 1.5, "effective_density_of_conduction_states_at_300_K_per_cm3": 4.7e+19, "conduction_bottom_at": "near k = (0.5, 0.5, 0.46)", "distance_to_the_next_conduction_band_eV": 0.0, "hole_mass_mₑ": 0.39, "hole_masses_by_direction_mₑ": {"along b": 0.19, "along a": 0.47, "along c": 2.7}, "hole_density_of_states_mass_mₑ": 0.71, "effective_density_of_valence_states_at_300_K_per_cm3": 1.5e+19, "valence_top_at": "Γ", "distance_to_the_next_valence_band_eV": 0.15}, "structure": {"cell": {"a": 3.881, "b": 14.082, "c": 10.241}, "sites": [["Au", "4c", 0, 0.3474, 0.25], ["Sc", "4a", 0, 0, 0], ["Sn", "4c", 0, 0.6922, 0.25], ["Se", "4c", 0, 0.0521, 0.25], ["S", "8f", 0, 0.3757, 0.0234]], "relaxed_in": "r²SCAN", "starting_structure": "a calculated one from the Open Quantum Materials Database"}, "ground_state": {"method": "r²SCAN", "program": "dft", "energy_above_hull_meV_per_atom": 82, "magnetic_order": "none"}, "notes_on_the_results": {"notes": ["The remaining notes are on the crystal's structure and ground state.", "In r²SCAN, a gap as narrow as this crystal's is often half the real one, or less."]}, "run_times": {"this_property": ["r²SCAN single point with band energies, 2 runs (12 atoms, 96 k-points): 17 s (bands at 1 k-point) and 25 s (bands at 48 k-points) on 4 vCPUs (AMD EPYC).", "r²SCAN single point with band energies, 5 runs (12 atoms, 96 k-points): from 14 s (bands at 248 k-points) to 21 s (bands at 320 k-points) on 16 vCPUs (AMD EPYC), summing to 88 s.", "BoltzTraP2, band interpolation and Boltzmann transport (12 atoms, 4 bands, 701 irreducible k-points): 14 s on 4 vCPUs (Intel Xeon).", "Together these used 27 vCPU-minutes."]}}